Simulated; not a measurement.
{"material": "amorphous SiO₂/largely crystalline HfO₂ with an oxide layer of 75% Lu and 25% Sn", "family": "dipole layers between amorphous silica and largely crystalline hafnia", "design": {"dopant": "Sn", "codopant": "Lu", "share": 75}, "added_cations_1e14_per_cm2": {"Lu": 5.44, "Sn": 1.81}, "method": "Learned potentials made this structure. NEP89 quenched the two films, and PET-MAD relaxed them, and then, with every mass set to 25 u, melted the middle of the stack at 5000 K, held it at 3200 K for 4.5 ps, cooled it to 1400 K in 9 ps and then to 100 K, and relaxed it. r²SCAN at 500 eV (PAW, Γ point, dipole correction) then relaxed it for up to 12 steps, towards 0.12 eV/Å. Atoms tagged 0 stayed where the potentials put them, and those tagged 2 moved as one body. The undoped stacks' and crystalline oxides' values were calculated beforehand in the DFT code, with the same PAW files. A threshold shift is the vacuum step of a blank, which is the same stack with a layer of HfO₂, less this stack's.", "check_against_measurements": "This method missed its check: for six elements, differences between mean shifts were 0.32 V off, where 0.25 was allowed and predicting no change gives 0.44. That supports a large change's direction, and not its size. The other quantities are unchecked. No measured shift was compared for Lu. No measured shift was compared for Sn.", "limits": "There is no silicon channel, gate metal or fixed charge, and the layer was put at the interface by hand. The potentials have no explicit long-range electrostatics. PET-MAD's energies favour large dipoles more than r²SCAN's do, so it probably exaggerates differences between layers. The slab's free faces can set its gap. The melt's height is fixed by an assumed volume for each oxide, which the added thickness mostly repeats.", "note": "This is one small glass. Its step scatters from glass to glass by 0.6 to 1.2 V, depending on the layer, so only the mean of many is a prediction. A state's shares are as the DFT code divides it among the atoms, and another division would give other shares.", "zero_of_the_shifts": "The blank only adds HfO₂ to HfO₂, which should shift nothing, yet its vacuum step lies 0.26 ± 0.05 V from that of the stack with no layer, for an unknown cause. So the zero of these shifts is unsure by about that much, and those from the blank were mostly more negative than the measured ones.", "threshold_shift_of_all_cells_V": {"mean": -0.332, "standard_error": 0.072, "cells": 120, "mean_from_the_stack_with_no_layer": -0.061}, "r2SCAN": {"vacuum_step_hafnia_less_silica_eV": -0.185, "slab_gap_eV": 1.436, "highest_filled_state_shares": {"Si": 0.0, "O": 0.95, "Hf": 0.05, "Lu": 0.0, "Sn": 0.0}, "lowest_empty_state_shares": {"Si": 0.05, "O": 0.53, "Hf": 0.0, "Lu": 0.01, "Sn": 0.4}, "threshold_shift_V": -1.648, "largest_force_left_eV_per_angstrom": 1.04, "dopants": {"Lu": {"effective_coordination_number": 5.31, "oxygen_bond_angstrom": 2.232, "share_of_its_oxygens_on_Si": 0.67, "share_of_its_oxygens_on_Hf": 0.44}, "Sn": {"effective_coordination_number": 5.04, "oxygen_bond_angstrom": 2.033, "share_of_its_oxygens_on_Si": 0.4, "share_of_its_oxygens_on_Hf": 0.6}}, "Si_O_Si_bridges": 37, "oxygens_on_one_Si": 22, "O_O_bonds": 0}, "structure_from_the_learned_potentials": {"cell_angstrom": [10.5, 10.5, 29.0], "elements": "Si O O O O Si O Si O O O O O O O O Si O O O O Si Si O Si Si Si Si O O O O O O O O O Si O O O Si Si O O O Si O Si Si Si Si O O Si O O O O O O O Si Si O O Si Si O Si O O Hf O O O Hf O O Hf O Hf Hf Hf O O O Hf Hf Hf O O O O O O O O O O O Hf O Hf Hf O O O Hf Hf O Hf O Hf O O O O O Hf Hf O O O O O Hf O O O O Hf Hf O Hf O O O O O O O Hf Hf O Lu O Sn O O O O O O Lu O Lu Lu Sn O O O Lu Lu O", "tags": "111110011001101000000000011101110111111111001001100110110110101100000001212111111121211212121212122122221121111111212222212221112212211122221222111111111111111111111", "positions_angstrom": [[5.221, 7.386, 12.938], [6.874, 2.615, 13.704], [6.71, 6.675, 16.697], [6.144, 6.78, 14.131], [4.265, 0.169, 10.436], [8.188, 0.898, 6.848], [1.486, 5.811, 5.199], [2.908, 0.788, 11.098], [10.466, 5.825, 12.014], [5.612, 6.841, 7.195], [10.018, 4.666, 8.458], [0.53, 3.388, 10.943], [9.68, 9.026, 15.245], [2.063, 1.444, 7.819], [8.816, 9.256, 10.48], [3.98, 1.221, 5.87], [5.26, 0.381, 6.441], [0.76, 6.857, 7.514], [5.217, 0.581, 8.041], [10.128, 4.132, 5.952], [8.543, 2.496, 7.174], [6.962, 6.324, 7.994], [1.515, 7.2, 6.108], [6.756, 0.891, 6.036], [4.861, 9.972, 9.15], [1.035, 4.866, 11.202], [10.194, 2.0, 11.066], [8.364, 2.093, 13.409], [9.312, 0.175, 5.874], [1.862, 9.293, 15.804], [5.183, 4.24, 11.224], [0.224, 0.818, 11.984], [3.102, 7.544, 6.322], [8.65, 7.653, 12.867], [2.55, 4.863, 11.903], [3.691, 7.121, 13.482], [6.273, 9.399, 9.738], [6.563, 3.441, 17.35], [1.845, 0.18, 10.005], [10.248, 1.506, 9.461], [6.513, 5.533, 9.35], [3.792, 3.707, 11.928], [1.259, 4.335, 5.912], [4.125, 8.691, 8.456], [1.421, 5.674, 9.838], [7.865, 5.227, 7.128], [2.407, 1.551, 6.188], [7.769, 5.348, 11.681], [6.297, 5.423, 10.958], [0.943, 5.465, 8.335], [9.067, 4.085, 7.207], [7.811, 9.174, 9.237], [8.375, 0.431, 13.603], [0.387, 9.993, 7.738], [8.899, 6.042, 12.678], [6.805, 2.089, 16.454], [1.448, 0.438, 5.493], [8.805, 2.46, 11.863], [3.199, 2.414, 11.123], [7.754, 7.709, 8.427], [0.885, 4.106, 13.771], [8.077, 10.421, 8.193], [0.416, 3.223, 14.985], [0.667, 8.402, 15.131], [0.643, 8.482, 5.555], [5.111, 9.277, 6.116], [0.287, 9.986, 6.115], [4.492, 8.036, 7.0], [2.027, 2.975, 5.455], [0.948, 0.635, 8.739], [1.867, 4.512, 7.415], [2.861, 0.209, 12.556], [8.417, 9.465, 22.263], [2.743, 4.102, 18.091], [4.536, 9.458, 23.749], [5.684, 4.305, 16.204], [10.016, 0.874, 19.486], [9.386, 2.531, 14.679], [8.597, 0.754, 18.133], [4.263, 7.596, 19.425], [3.858, 9.401, 17.973], [7.227, 6.359, 18.601], [0.582, 0.704, 23.36], [4.791, 6.554, 15.841], [7.302, 0.716, 21.98], [0.372, 2.698, 18.933], [7.311, 9.642, 16.467], [5.834, 0.711, 23.373], [5.168, 2.657, 14.976], [3.174, 5.949, 22.269], [3.436, 9.337, 20.276], [1.727, 9.451, 23.787], [5.582, 3.205, 18.61], [4.536, 5.953, 23.75], [3.164, 6.009, 20.18], [1.728, 5.949, 23.787], [3.79, 6.653, 17.664], [6.981, 5.965, 23.801], [1.731, 2.45, 23.786], [8.615, 5.989, 20.124], [4.586, 4.209, 21.785], [0.584, 7.702, 23.364], [4.582, 0.706, 21.788], [0.583, 4.202, 23.363], [1.927, 2.353, 17.227], [5.056, 0.616, 14.444], [4.539, 2.461, 23.742], [3.856, 1.91, 16.402], [9.528, 4.094, 19.497], [10.222, 7.624, 19.538], [1.112, 8.342, 13.55], [4.189, 0.59, 19.623], [1.293, 1.914, 15.348], [1.804, 5.787, 17.313], [9.829, 0.716, 21.776], [5.889, 0.33, 18.675], [9.834, 7.71, 21.78], [4.586, 7.701, 21.791], [9.786, 9.465, 23.734], [5.833, 4.211, 23.375], [8.419, 5.965, 22.268], [0.576, 9.554, 19.563], [7.304, 7.713, 21.983], [6.982, 2.462, 23.795], [6.979, 9.462, 23.792], [8.64, 9.541, 20.182], [4.177, 4.259, 19.567], [7.878, 4.307, 18.015], [2.055, 0.701, 21.972], [9.788, 5.959, 23.742], [8.667, 2.417, 20.21], [8.417, 2.466, 22.264], [3.172, 9.452, 22.27], [0.392, 0.533, 17.368], [7.492, 9.603, 18.538], [5.599, 5.767, 19.524], [9.831, 4.213, 21.779], [2.06, 7.7, 21.979], [7.304, 4.218, 21.984], [2.056, 4.201, 21.974], [3.561, 2.456, 20.244], [9.79, 2.461, 23.736], [5.835, 7.709, 23.378], [3.172, 2.453, 22.265], [6.195, 8.123, 19.095], [3.318, 9.348, 14.025], [0.291, 5.627, 18.866], [6.012, 0.391, 12.529], [4.611, 8.518, 15.616], [4.102, 3.442, 13.479], [5.562, 6.759, 11.5], [0.649, 4.033, 16.433], [2.507, 0.94, 18.584], [1.38, 7.669, 18.21], [8.033, 7.357, 15.103], [5.246, 8.985, 12.837], [5.229, 10.395, 16.522], [8.998, 0.535, 16.038], [1.829, 9.623, 17.876], [8.851, 5.588, 14.22], [8.771, 7.82, 18.179], [3.017, 5.53, 15.572], [9.698, 9.509, 12.392], [1.826, 5.975, 13.897], [0.732, 6.856, 15.67]]}, "structure_after_r2SCAN": {"cell_angstrom": [10.5, 10.5, 29.0], "elements": "Si O O O O Si O Si O O O O O O O O Si O O O O Si Si O Si Si Si Si O O O O O O O O O Si O O O Si Si O O O Si O Si Si Si Si O O Si O O O O O O O Si Si O O Si Si O Si O O Hf O O O Hf O O Hf O Hf Hf Hf O O O Hf Hf Hf O O O O O O O O O O O Hf O Hf Hf O O O Hf Hf O Hf O Hf O O O O O Hf Hf O O O O O Hf O O O O Hf Hf O Hf O O O O O O O Hf Hf O Lu O Sn O O O O O O Lu O Lu Lu Sn O O O Lu Lu O", "tags": "111110011001101000000000011101110111111111001001100110110110101100000001212111111121211212121212122122221121111111212222212221112212211122221222111111111111111111111", "positions_angstrom": [[4.934, 7.203, 12.755], [6.269, 2.052, 12.931], [6.359, 6.387, 16.529], [5.793, 6.541, 13.953], [4.379, 0.2, 10.556], [8.188, 0.898, 6.848], [1.486, 5.811, 5.199], [2.868, 0.765, 11.069], [10.19, 5.705, 11.917], [5.612, 6.841, 7.195], [10.018, 4.666, 8.458], [0.306, 3.295, 10.863], [9.382, 8.914, 14.996], [2.063, 1.444, 7.819], [8.889, 9.154, 10.358], [3.98, 1.221, 5.87], [5.26, 0.381, 6.441], [0.76, 6.857, 7.514], [5.217, 0.581, 8.041], [10.128, 4.132, 5.952], [8.543, 2.496, 7.174], [6.962, 6.324, 7.994], [1.515, 7.2, 6.108], [6.756, 0.891, 6.036], [4.861, 9.972, 9.15], [0.789, 4.773, 11.116], [10.007, 1.887, 10.965], [7.918, 1.839, 12.909], [9.312, 0.175, 5.874], [1.539, 9.11, 15.663], [4.93, 4.217, 11.072], [-0.058, 0.735, 11.976], [3.102, 7.544, 6.322], [8.33, 7.51, 12.726], [2.275, 4.713, 11.864], [3.345, 7.0, 13.08], [6.292, 9.439, 9.779], [6.17, 3.125, 17.18], [1.885, 0.109, 9.962], [10.205, 1.417, 9.394], [6.463, 5.464, 9.274], [3.577, 3.67, 11.81], [1.259, 4.335, 5.912], [4.125, 8.691, 8.456], [1.326, 5.661, 9.86], [7.865, 5.227, 7.128], [2.407, 1.551, 6.188], [7.512, 5.141, 11.656], [6.108, 5.338, 10.841], [0.943, 5.465, 8.335], [9.067, 4.085, 7.207], [7.815, 9.162, 9.195], [7.751, 0.121, 12.958], [0.387, 9.993, 7.738], [8.626, 5.907, 12.605], [6.359, 1.83, 16.168], [1.448, 0.438, 5.493], [8.48, 2.28, 11.454], [3.039, 2.372, 10.982], [7.754, 7.709, 8.427], [0.485, 3.841, 13.623], [8.077, 10.421, 8.193], [-0.225, 3.061, 14.781], [0.353, 8.226, 14.982], [0.643, 8.482, 5.555], [5.111, 9.277, 6.116], [0.287, 9.986, 6.115], [4.492, 8.036, 7.0], [2.027, 2.975, 5.455], [0.948, 0.635, 8.739], [1.867, 4.512, 7.415], [2.818, 0.181, 12.521], [8.039, 9.122, 22.052], [2.299, 3.762, 17.874], [4.158, 9.115, 23.539], [5.272, 4.043, 16.064], [9.613, 0.499, 19.353], [8.731, 2.377, 14.219], [8.214, 0.423, 17.936], [3.93, 7.274, 19.274], [3.559, 8.972, 17.776], [6.875, 6.003, 18.431], [0.204, 0.36, 23.15], [4.46, 6.228, 15.734], [6.924, 0.373, 21.769], [0.011, 2.343, 18.746], [6.969, 9.275, 16.209], [5.456, 0.368, 23.163], [4.617, 2.43, 14.916], [2.796, 5.606, 22.058], [3.057, 9.043, 20.046], [1.349, 9.108, 23.577], [5.15, 2.8, 18.38], [4.158, 5.61, 23.54], [2.791, 5.674, 19.954], [1.35, 5.605, 23.577], [3.448, 6.308, 17.495], [6.603, 5.622, 23.591], [1.353, 2.107, 23.576], [8.265, 5.65, 19.912], [4.208, 3.865, 21.575], [0.206, 7.358, 23.154], [4.204, 0.363, 21.578], [0.205, 3.858, 23.153], [1.353, 2.05, 17.071], [4.761, 0.377, 14.35], [4.161, 2.117, 23.532], [3.2, 1.744, 15.997], [9.189, 3.766, 19.371], [9.868, 7.302, 19.368], [0.823, 8.208, 13.394], [3.885, 0.295, 19.447], [0.299, 1.626, 15.304], [1.434, 5.496, 17.166], [9.451, 0.372, 21.566], [5.556, -0.032, 18.449], [9.456, 7.367, 21.57], [4.208, 7.358, 21.58], [9.408, 9.122, 23.524], [5.455, 3.868, 23.165], [8.041, 5.621, 22.058], [0.252, 9.219, 19.437], [6.926, 7.37, 21.773], [6.604, 2.119, 23.585], [6.601, 9.119, 23.582], [8.291, 9.21, 19.95], [3.771, 3.918, 19.368], [7.476, 3.961, 17.826], [1.677, 0.358, 21.762], [9.41, 5.616, 23.531], [8.308, 2.085, 19.992], [8.039, 2.122, 22.054], [2.794, 9.109, 22.06], [0.069, 0.179, 17.303], [7.158, 9.227, 18.312], [5.236, 5.389, 19.29], [9.453, 3.87, 21.569], [1.682, 7.357, 21.768], [6.926, 3.875, 21.774], [1.678, 3.858, 21.763], [3.154, 2.117, 20.029], [9.412, 2.118, 23.526], [5.457, 7.365, 23.167], [2.794, 2.11, 22.055], [5.872, 7.771, 18.936], [2.924, 9.05, 13.854], [-0.055, 5.302, 18.691], [5.679, 0.159, 12.622], [4.235, 8.203, 15.352], [3.871, 3.371, 13.346], [5.403, 6.718, 11.298], [0.147, 3.841, 16.215], [2.324, 0.644, 18.218], [1.04, 7.358, 18.053], [7.664, 7.231, 15.033], [5.047, 8.842, 12.687], [4.897, 9.985, 16.358], [8.794, 0.343, 15.94], [1.546, 9.297, 17.794], [8.585, 5.464, 14.141], [8.444, 7.487, 17.95], [2.684, 5.28, 15.362], [9.543, 9.279, 12.302], [1.482, 5.74, 13.761], [0.4, 6.691, 15.493]]}, "run_times": ["melt and quench of 2 cells with the learned potential PET-MAD, 64 runs (165 atoms): 3,863 to 7,156 s each on 4 vCPUs (AMD EPYC).", "r²SCAN relaxation, 128 runs (165 atoms): 141 to 1,082 s each on 16 vCPUs (AMD EPYC, Intel Xeon).", "HSE06 single point, 4 runs (165 atoms): 471 to 678 s each on 16 vCPUs (AMD EPYC)."]}